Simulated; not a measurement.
{"formula": "Fe2BP3O12", "space_group": "P6_3/m", "property": "the band gap as a Kohn–Sham gap plus an explicit derivative discontinuity", "method": {"name": "the GLLB-SC potential, starting from the crystal as relaxed in r²SCAN+U (U = 2.5 eV on Fe)", "program": "GPAW 26.7.0", "run_in": "GLLB-SC", "in_general": "Kuisma and colleagues' potential (2010) models exact exchange, and jumps when an electron is added. It runs self-consistently on the ground state's structure, in any antiferromagnetic order, without spin–orbit coupling. Against measured gaps (Tran and Blaha's list, 2017), at measured cells, ours err by 0.35 eV without bias for 29 common s–p semiconductors. They average 0.8 eV too high for 19 wide-gap insulators, and 0.9 too low for four copper(I) compounds. GPAW gives the levels and the discontinuity, and our own scripts find the band edges. Any check in JDFTx uses pseudopotentials from an atomic solver of our own, since it can't read GPAW's files.", "caveats": ["GLLB-SC is erratic for antiferromagnets. In our tests Fe₂O₃'s gap lay 2.8 eV over the measured one, and those of MnO, Cr₂O₃, CoO and NiO 0.3 to 1.3 under."]}, "notes": ["GLLB-SC is erratic for antiferromagnets. In our tests Fe₂O₃'s gap lay 2.8 eV over the measured one, and those of MnO, Cr₂O₃, CoO and NiO 0.3 to 1.3 under. Where a second program found a gap too, that differed from GPAW's by up to 0.9 eV."], "values": {"band_gap_in_GLLB-SC_in_eV": 5.64, "excess_of_the_least_direct_gap_over_the_band_gap_in_GLLB-SC_in_eV": 0.03}, "structure": {"cell": {"a": 8.037, "c": 7.44}, "sites": [["Fe", "4f", "1/3", "2/3", 0.0485], ["B", "2a", 0, 0, 0.25], ["P", "6h", 0.3601, 0.0452, 0.25], ["O", "6h", 0.0577, 0.1903, 0.25], ["O", "6h", 0.1251, 0.5219, 0.25], ["O", "12i", 0.1629, 0.7298, 0.5798]], "relaxed_in": "r²SCAN+U (U = 2.5 eV on Fe)", "starting_structure": "a measured one from the Crystallography Open Database"}, "notes_on_the_results": {"notes": ["Band gap in GLLB-SC, by GPAW, on the structure and in the magnetic order that r²SCAN+U gave: 5.64 eV, indirect, from a point near k = (0.4, 0.13, 0.17) to Γ. The least direct gap is 5.68 eV, at a point near k = (0.2, 0, 0.22). Here k is in the reciprocal axes of the conventional cell.", "The Kohn–Sham levels lie 5.03 eV apart, and the derivative discontinuity raises the empty ones by 0.62 eV.", "Band gap in r²SCAN+U itself, by our DFT code in the ground state: 2.99 eV, indirect, from L to Γ.", "Moments within atomic spheres in GLLB-SC: Fe 4.57 μB (r²SCAN+U has 4.02)."]}, "run_times": {"this_calculation": ["GPAW, GLLB-SC ground state and band-edge search (36 atoms, 3×3×3 k-mesh, spin-polarised): 46 min on 16 vCPUs (AMD EPYC)."]}}